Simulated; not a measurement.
{"formula": "Ta5AuS", "space_group": "F-43m", "property": "relaxed structure and formation energy", "method": {"name": "r²SCAN", "program": "our DFT code", "known_error": "On alloys and other crystals with few anions or none in our tests, it missed measured formation enthalpies by 0.05 eV per atom and volumes by 1.5% on average. Its competing phases and elements may have used one too. Put on one zero, their energies agreed within 0.13 meV per atom in nine of ten, but about one magnetic run in fifty ended in another state."}, "notes": ["A learned potential took the relaxation's first steps, and DFT finished it. No distortion of lower symmetry was looked for, except any that an order of spins or orbitals brings, so the crystal may be unstable against one.", "The values with spin–orbit coupling rest on a further run, with no atom moved. All the others leave it out. In our tests on six compounds, our DFT code and VASP differed by 0.01 eV per atom on average in the coupling's effect on the formation energy.", "The hull is built from a list of measured and predicted phases of these elements, in the same method. Most of those were relaxed by a learned potential and then loosely by DFT, which in a few left the potential's cell as it was.", "In our tests the cohesive energies of 22 transition metals missed by 0.4 eV per atom on average, and a compound carries its elements' errors in proportion.", "The states at the Fermi level are averaged over about 0.1 eV.", "A label such as Ta1 counts that element's sites, in the structure's order.", "The formation energy is relative to bcc Ta, fcc Au and orthorhombic S₈.", "Our list of phases has no other structure of this formula, so none was compared."], "structure": {"cell": {"a": 12.551}, "sites": [["Ta", "16e", 0.0818, 0.0818, 0.0818], ["Ta", "16e", 0.8676, 0.8676, 0.8676], ["Ta", "24f", 0.2768, 0, 0], ["Ta", "24g", 0.0515, 0.25, 0.25], ["Au", "16e", 0.6495, 0.6495, 0.6495], ["S", "16e", 0.3808, 0.3808, 0.3808]], "relaxed_in": "r²SCAN", "before_relaxation": {"source": "a calculated one from the Materials Project", "space_group": "F-43m", "cell": {"a": 12.558}, "sites": [["Ta", "16e", 0.0817, 0.0817, 0.0817], ["Ta", "16e", 0.8672, 0.8672, 0.8672], ["Ta", "24f", 0.277, 0, 0], ["Ta", "24g", 0.0529, 0.25, 0.25], ["Au", "16e", 0.649, 0.649, 0.649], ["S", "16e", 0.3809, 0.3809, 0.3809]]}}, "values": {"formation_energy_eV_per_atom": -0.387, "energy_above_hull_meV_per_atom": 0, "cohesive_energy_eV_per_atom": 6.98, "band_gap_eV": 0.0, "states_at_fermi_level_per_eV_per_atom": 0.5, "unenhanced_sommerfeld_coefficient_mJ_per_K2_per_mol_of_atoms": 1.18, "density_g_per_cm3": 15.24, "volume_Å3_per_atom": 17.65, "magnetic_order": "none", "formation_energy_with_spin_orbit_eV_per_atom": -0.41, "band_gap_with_spin_orbit_eV": 0.0, "states_at_fermi_level_with_spin_orbit_per_eV_per_atom": 0.48, "dimensions_of_bonding": 3, "is_polar": false, "nearest_neighbours_Å": {"Ta–S": 2.47, "Ta–Au": 2.75, "Ta–Ta": 2.83}, "neighbours": {"Ta1": "12 Ta at 2.83 to 3.01 Å [icosahedron]", "Ta2": "3 Au at 2.75 Å and 9 Ta (3 at 2.83, 3 at 2.97 and 3 at 3.11 Å) [icosahedron]", "Ta3": "2 S at 2.49 Å (117° apart), 2 Au at 2.81 Å and 8 Ta (2 at 2.85, 2 at 2.97 and 4 at 3.22 Å)", "Ta4": "2 S at 2.47 Å (140° apart), 12 Ta at 3.01 to 3.52 Å and 2 Au at 3.09 Å", "Au": "9 Ta (3 at 2.75, 3 at 2.81 and 3 at 3.09 Å)", "S": "6 Ta (3 at 2.47 and 3 at 2.49 Å) [STa₆ octahedron, angles 81 to 106°]"}, "shortest_distances_of_other_pairs_Å": {"Au–Au": 3.57}, "lowest_mixture_of_other_formulas": [{"formula": "Ta8Au", "space_group": "I4/mmm", "share_of_atoms": 0.396, "formation_energy_eV_per_atom": -0.062, "structure_is_from": "Alexandria"}, {"formula": "Ta3S2", "space_group": "Aem2", "share_of_atoms": 0.357, "formation_energy_eV_per_atom": -0.88, "structure_is_from": "the Materials Project"}, {"formula": "Ta3Au2", "space_group": "I4/mmm", "share_of_atoms": 0.247, "formation_energy_eV_per_atom": -0.172, "structure_is_by_analogy": true}], "energy_above_that_mixture_meV_per_atom": -6}, "notes_on_the_results": {"notes": ["The relaxed crystal is itself among the listed phases, one from the Materials Project, and the Materials Project or the COD lists a sample in its space group.", "No lower state came from starting with parallel or opposed spins."]}, "run_times": {"relaxation_and_ground_state": ["The learned potential PET-MAD, first guess at the structure, which DFT may not use (28 atoms): 13 s on 4 vCPUs (AMD EPYC).", "Our DFT code, r²SCAN single point, 6 runs (28 atoms): from 29 s (3×3×3 k-mesh, spin-polarised) to 57 s (4×4×4 k-mesh, spin-polarised, light settings) on 4 vCPUs (AMD EPYC), summing to 4.4 min.", "Our DFT code, r²SCAN single point, 6 runs: from 20 s (28 atoms, 6×6×6 k-mesh) to 1.7 min (56 atoms, 32 k-points, spin-polarised, light settings) on 16 vCPUs (AMD EPYC), summing to 3.8 min.", "Our DFT code, r²SCAN relaxation (28 atoms, 5×5×5 k-mesh, 7 steps): 35 s on 16 vCPUs (AMD EPYC).", "Our DFT code, r²SCAN single point with band energies (28 atoms, 5×5×5 k-mesh, bands at 32 k-points): 33 s on 16 vCPUs (AMD EPYC).", "Our DFT code, r²SCAN single point with density of states (28 atoms, 4×4×4 k-mesh, 8×8×8 k-mesh for the density of states): 25 s on 16 vCPUs (AMD EPYC).", "Our DFT code, r²SCAN+SOC single point with density of states (28 atoms, 4×4×4 k-mesh, 8×8×8 k-mesh for the density of states): 77 s on 16 vCPUs (AMD EPYC).", "Together these used 2.1 vCPU-hours."]}}